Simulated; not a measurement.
{"formula": "RbCr4O8", "space_group": "I4/m", "property": "electric field gradients and quadrupole couplings", "method": {"name": "r²SCAN+U (U = 1 eV on Cr)", "program": "dft", "known_error": "In our tests on 74 crystals, none a known magnet or with a U, 83 quadrupole couplings lay typically 10% from the measured ones, but small ones can be far off, and in four salts with nearly degenerate d orbitals Fe's Mössbauer splittings were mostly 1.6 to 3 times too large."}, "notes": ["The gradients are for atoms at rest. Vzz is the tensor's principal value of largest size. A coupling is the size of eQVzz/h, for the isotope's tabulated quadrupole moment Q (Stone, IAEA, INDC(NDS)-0833, 2021). A site's number counts its element's sites in the structure's order.", "The gradients are those of the magnetic state, whose order, uneven filling of the orbitals or slight distortion can give a site a gradient or an asymmetry that the structure's symmetry forbids. Where it makes a site's atoms differ, the largest is given. An NQR line leaves out the hyperfine field of that order, which would split it.", "The remaining notes are on the crystal's structure and ground state.", "r²SCAN+U can choose the wrong magnetic order, or give one to a crystal that really has none."], "caution": "Some of these results are doubtful; see the notes after them.", "values": {"sites": {"Rb": {"Vzz_1e21_V_per_m2": 5.39, "asymmetry": 0.0, "Vzz_axis": "along c (towards a neighbouring Rb)", "isotope": "87Rb", "quadrupole_coupling_size_MHz": 17.4, "highest_NQR_line_MHz": 8.69}, "Cr": {"Vzz_1e21_V_per_m2": -4.14, "asymmetry": 0.98, "isotope": "53Cr", "quadrupole_coupling_size_MHz": 15.0, "highest_NQR_line_MHz": 8.61}, "O1": {"Vzz_1e21_V_per_m2": 1.8, "asymmetry": 0.34, "isotope": "17O", "quadrupole_coupling_size_MHz": 1.12, "highest_NQR_line_MHz": 0.327}, "O2": {"Vzz_1e21_V_per_m2": -1.63, "asymmetry": 0.1, "isotope": "17O", "quadrupole_coupling_size_MHz": 1.01, "highest_NQR_line_MHz": 0.302}}}, "structure": {"cell": {"a": 9.82, "c": 2.963}, "sites": [["Rb", "2a", 0, 0, 0], ["Cr", "8h", 0.1533, 0.3375, 0], ["O", "8h", 0.0385, 0.663, 0], ["O", "8h", 0.2947, 0.6556, 0]], "relaxed_in": "r²SCAN+U (U = 1 eV on Cr)", "starting_structure": "a measured one from the Crystallography Open Database"}, "ground_state": {"method": "r²SCAN+U", "program": "dft", "energy_above_hull_meV_per_atom": 19, "magnetic_order": "ferromagnetic"}, "notes_on_the_results": {"notes": ["At Cr, O1 and O2, a coarser mesh of k-points may change the gradient by up to a quarter, or by 0.04 × 10²¹ V/m² where it is small.", "Where the asymmetry is near 1, Vzz's sign and axis say little.", "The remaining notes are on the crystal's structure and ground state.", "The crystal's relaxation began in space group C2/m with 13 atoms in the primitive cell, and ended within 0.03 Å of the higher symmetry of space group I4/m.", "The electrons with a U may settle in several states, and this is the lowest that a search found in this cell.", "The crystal comes out as a metal with its U, which suits insulators: a U favours moments, and an order of charges or orbitals that would open a gap can be missed."]}, "run_times": {"this_property": ["r²SCAN+U single point with electric field gradients, 2 runs (13 atoms, spin-polarised): 30 s (625 k-points) and 2.0 min (1,536 k-points) on 16 vCPUs (AMD EPYC)."]}}